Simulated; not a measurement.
{"material": "amorphous Si₉₀Sr₁₀ oxide", "family": "silicate glasses and oxynitrides", "design": {"base": "Si", "second": "Sr", "second_percent": 10, "third": null, "third_percent": 0, "fourth": null, "fourth_percent": 0, "nitrogen": 0}, "nominal_atomic_percent": {"O": 65.52, "Si": 31.03, "Sr": 3.45}, "method": "One cell of this glass, which learned potentials quenched from the melt and DFT then relaxed. One cell's values scatter about the glass's. Springs kept the hot anions from pairing. So fast a quench leaves more disorder than a real glass has, and the composition may really crystallise or unmix. VASP then calculated the cells in r²SCAN+rVV10 at one k-point, without spin. A cell counts as relaxed if no force is over 0.15 eV/Å. A learned potential proposes how the ions follow a strain or a field, and directions in which it slides are pinned. That can leave one cell's modulus a fifth too high. The moduli are Voigt's averages, an upper bound. Neighbours are counted within 1.32 times the cation's usual distance to its three nearest anions, and their means are over the cations. The mean bond length averages each kind of bond's median. The formation energy is from the elements' crystals and molecules, whose runs had their own cutoff and k-meshes, with no correction. The electrons' responses are plain r²SCAN's. The spectrum is of independent electrons on a finer mesh, with the empty bands raised by HSE06's shift. Tauc's line is fitted where α is 30,000 to 200,000 per cm, and no gap is given where it ends well below the cells' lowest transitions. The index is at 633 nm, from ε∞ in a finite field, with that spectrum's dispersion.", "check_against_measurements": {"summary": "Against measurements on dense films and bulk glasses of oxides and oxynitrides, this method's mean error, and its root-mean-square error in a change, were: density 1% low and 5% (45 cases); Young's modulus 18% low and 21% (29 cases); index 1% high and 3% (34 cases); dielectric constant κ 3% low and 37% (76 cases); Tauc gap 13% low and 23% (31 cases, and 1 with no value). Over amorphous materials of all sorts, they were 1% high and 2% for 50 bond lengths, and 1% high and 13% for 53 coordination numbers. No formation energy or thermal conductivity was compared.", "properties": {"density": {"bar": "met", "least_change_taken_as_resolved": "12%"}, "Young's modulus": {"bar": "missed, with an error in a change of 21% (23% among films), against a bar of 11% and 64% for predicting no change", "least_change_taken_as_resolved": "26%"}, "refractive index": {"bar": "missed, with an error in a change of 4.1% among films, against a bar of 3.5% and 19% for predicting no change", "least_change_taken_as_resolved": "7%"}, "dielectric constant κ": {"bar": "missed, with an error in a change of 37% (45% among films), against a bar of 15% and 90% for predicting no change", "least_change_taken_as_resolved": "45%"}, "Tauc gap": {"bar": "missed, with an error in a change of 23%, against a bar of 9% and 39% for predicting no change", "least_change_taken_as_resolved": "26%"}, "mean bond length": {"bar": "missed, with an error in a change of 2.7% among films, against a bar of 2% and 22% for predicting no change", "least_change_taken_as_resolved": "4%"}, "mean coordination number": {"bar": "missed, with an error in a change of 13% (15% among films), against a bar of 10% and 69% for predicting no change", "least_change_taken_as_resolved": "17%"}}}, "atoms_in_the_cell": {"O": 66, "Si": 31, "Sr": 4}, "density_g_per_cm3": 2.383, "youngs_modulus_gpa": 54.799, "mean_coordination": 4.2, "mean_bond_length_angstrom": 1.774, "formation_energy_ev_per_atom": -2.996, "bulk_modulus_gpa": 29.151, "shear_modulus_gpa": 23.089, "failures": [], "structure_from_the_learned_potential": {"cubic_cell_side_angstrom": 11.717, "positions_angstrom": {"O": [[6.774, 9.254, 1.486], [0.52, 8.169, 11.148], [0.491, 10.702, 0.14], [11.319, 8.895, 3.788], [9.781, 4.485, 1.942], [10.429, 4.638, 7.646], [9.84, 7.171, 7.082], [2.69, 5.806, 5.516], [3.731, 8.08, 8.818], [8.48, 11.287, 1.412], [8.762, 9.376, 3.226], [5.085, 4.115, 2.214], [6.312, 6.304, 7.164], [9.659, 1.365, 11.461], [7.256, 11.144, 8.387], [6.284, 5.784, 4.437], [4.566, 8.131, 3.602], [11.581, 5.821, 5.639], [6.682, 4.172, 8.628], [10.771, 2.299, 9.074], [8.833, 8.955, 8.74], [1.872, 1.17, 0.434], [8.188, 6.341, 9.027], [2.007, 3.782, 0.47], [1.469, 3.206, 9.601], [6.794, 11.065, 3.453], [6.216, 1.744, 7.558], [1.212, 6.827, 3.618], [5.107, 0.549, 5.124], [11.353, 3.385, 11.419], [0.841, 0.579, 9.811], [0.904, 1.712, 4.864], [6.648, 3.729, 5.96], [0.838, 5.607, 10.548], [9.81, 6.981, 2.737], [10.617, 7.112, 9.504], [4.694, 2.061, 0.33], [4.689, 11.382, 7.649], [8.851, 5.297, 5.613], [5.493, 0.813, 9.862], [7.928, 3.842, 3.737], [7.904, 6.207, 1.048], [6.191, 8.795, 8.744], [8.861, 2.037, 2.145], [0.98, 1.65, 7.425], [0.556, 2.397, 2.322], [7.163, 1.453, 0.119], [10.515, 6.302, 0.304], [10.451, 3.035, 4.04], [1.36, 8.771, 1.817], [5.463, 11.164, 0.361], [5.509, 1.511, 2.744], [1.186, 4.217, 4.087], [10.528, 9.076, 1.291], [5.173, 8.573, 11.164], [5.65, 6.4, 9.756], [7.382, 9.973, 10.729], [3.144, 2.427, 2.409], [9.131, 3.691, 9.963], [4.176, 10.831, 3.184], [2.203, 9.263, 4.203], [8.58, 2.76, 7.498], [3.15, 2.589, 6.121], [2.852, 10.871, 10.614], [4.231, 9.824, 5.608], [2.581, 0.03, 6.178]], "Si": [[1.611, 11.653, 11.162], [1.042, 4.07, 10.933], [1.106, 8.413, 3.383], [0.335, 2.854, 3.864], [5.961, 0.409, 8.389], [8.517, 1.094, 0.907], [3.811, 9.45, 3.994], [6.68, 5.83, 8.607], [10.085, 8.561, 2.781], [5.392, 0.139, 3.56], [7.46, 9.702, 9.13], [1.878, 2.435, 1.407], [5.678, 0.931, 11.454], [1.273, 5.698, 4.797], [6.98, 3.141, 7.422], [11.449, 6.785, 10.828], [10.148, 2.661, 10.7], [7.707, 10.254, 2.401], [9.254, 3.374, 2.974], [9.394, 6.006, 1.462], [0.303, 9.198, 0.665], [7.43, 4.81, 4.955], [6.15, 9.722, 0.051], [9.324, 7.402, 8.599], [10.178, 5.744, 6.41], [5.087, 7.926, 9.619], [4.173, 11.385, 6.097], [0.729, 1.926, 8.953], [1.96, 1.593, 6.1], [9.65, 3.49, 8.413], [4.692, 2.639, 1.861]], "Sr": [[4.634, 7.259, 6.01], [4.225, 3.995, 4.661], [5.879, 6.489, 2.111], [2.572, 10.044, 8.541]]}}, "structure_relaxed_by_dft": {"cubic_cell_side_angstrom": 11.663, "positions_angstrom": {"O": [[6.691, 9.19, 1.487], [0.539, 8.16, 11.102], [0.457, 10.7, 0.162], [11.237, 8.792, 3.786], [9.655, 4.395, 1.79], [10.367, 4.633, 7.631], [9.783, 7.164, 7.034], [2.693, 5.814, 5.52], [3.704, 7.994, 8.719], [8.46, 11.176, 1.425], [8.68, 9.229, 3.219], [5.081, 4.116, 2.237], [6.369, 6.278, 7.14], [9.66, 1.365, 11.46], [7.22, 11.111, 8.346], [6.245, 5.806, 4.427], [4.504, 8.086, 3.581], [11.548, 5.809, 5.621], [6.66, 4.143, 8.603], [10.728, 2.309, 9.054], [8.797, 8.933, 8.718], [1.933, 1.163, 0.4], [8.195, 6.305, 9.036], [2.062, 3.78, 0.462], [1.499, 3.206, 9.535], [6.764, 10.982, 3.465], [6.153, 1.743, 7.512], [1.238, 6.784, 3.574], [5.083, 0.532, 5.131], [11.352, 3.399, 11.361], [0.841, 0.59, 9.757], [0.889, 1.695, 4.808], [6.631, 3.719, 5.921], [0.9, 5.616, 10.487], [9.795, 6.858, 2.693], [10.644, 7.126, 9.407], [4.708, 2.098, 0.339], [4.639, 11.31, 7.65], [8.823, 5.282, 5.573], [5.465, 0.824, 9.831], [7.884, 3.876, 3.687], [7.843, 6.25, 0.99], [6.152, 8.753, 8.695], [8.805, 1.956, 2.207], [0.941, 1.69, 7.362], [0.563, 2.397, 2.271], [7.162, 1.405, 0.128], [10.463, 6.259, 0.238], [10.412, 3.087, 3.985], [1.354, 8.768, 1.82], [5.391, 11.124, 0.387], [5.514, 1.498, 2.744], [1.214, 4.2, 4.063], [10.464, 9.009, 1.289], [5.093, 8.544, 11.097], [5.635, 6.365, 9.725], [7.309, 9.941, 10.692], [3.148, 2.404, 2.419], [9.082, 3.682, 9.955], [4.136, 10.791, 3.175], [2.157, 9.244, 4.214], [8.543, 2.731, 7.477], [3.139, 2.576, 6.083], [2.796, 10.736, 10.521], [4.199, 9.773, 5.596], [2.542, 0.031, 6.168]], "Si": [[1.611, 11.587, 11.092], [1.098, 4.073, 10.869], [1.095, 8.372, 3.373], [0.344, 2.852, 3.813], [5.909, 0.412, 8.355], [8.504, 1.043, 0.932], [3.767, 9.411, 3.989], [6.685, 5.799, 8.597], [10.019, 8.448, 2.762], [5.37, 0.131, 3.568], [7.412, 9.672, 9.094], [1.907, 2.42, 1.383], [5.657, 0.936, 11.418], [1.29, 5.678, 4.777], [6.945, 3.121, 7.384], [11.434, 6.771, 10.755], [10.12, 2.673, 10.695], [7.655, 10.157, 2.404], [9.192, 3.354, 2.928], [9.326, 5.953, 1.379], [0.293, 9.187, 0.669], [7.393, 4.821, 4.925], [6.07, 9.681, 0.058], [9.297, 7.385, 8.566], [10.138, 5.727, 6.381], [5.042, 7.881, 9.562], [4.131, 11.329, 6.104], [0.734, 1.933, 8.899], [1.936, 1.591, 6.056], [9.599, 3.475, 8.4], [4.696, 2.638, 1.88]], "Sr": [[4.665, 7.257, 6.024], [4.206, 4.018, 4.656], [5.808, 6.48, 2.088], [2.372, 9.848, 8.481]]}}, "run_times": ["melt and quench on the learned potential PET-MAD-S 1.6, 3 runs (99 atoms): 7,955 to 8,727 s each on 4 vCPUs (AMD EPYC).", "r²SCAN+rVV10 relaxation in VASP, 6 runs (99 to 101 atoms): 446 to 952 s each on 16 vCPUs (AMD EPYC, Intel Xeon).", "r²SCAN response to a field in VASP, 4 runs (99 to 101 atoms): 874 to 2,498 s each on 16 vCPUs (AMD EPYC, Intel Xeon).", "r²SCAN response to a field in VASP (again, by damped steps, as the Born charges had missed their sum rule), 3 runs (99 to 101 atoms): 1,184 to 2,813 s each on 16 vCPUs (AMD EPYC, Intel Xeon).", "r²SCAN+rVV10 force constants in VASP, 4 runs (99 to 101 atoms): 388 to 1,274 s each on 16 vCPUs (AMD EPYC, Intel Xeon).", "r²SCAN+rVV10 elastic constants in VASP, 6 runs (99 to 101 atoms): 616 to 2,076 s each on 16 vCPUs (AMD EPYC, Intel Xeon).", "HSE06 levels in VASP, 4 runs (99 to 101 atoms): 151 to 203 s each on 16 vCPUs (AMD EPYC, Intel Xeon).", "r²SCAN optical spectrum in VASP, 4 runs (99 to 101 atoms): 432 to 809 s each on 16 vCPUs (AMD EPYC, Intel Xeon).", "melt and quench on the learned potential PET-MAD-S 1.6 (with VASP's single points, to correct its pressure), 3 runs (101 atoms): 6,397 to 6,821 s each on 4 vCPUs (AMD EPYC)."]}